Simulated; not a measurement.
{"step": "SiH4* → SiH3* + H*", "covered_by": "Me-amd*, 4 in the cell, or 2.7 a nm²", "abbreviations": {"Me-amd": "N,N'-dimethylacetamidinate, C4H9N2"}, "face": "CoSi₂(111)", "about": "Part of a network of reactions for the thermal atomic layer deposition of CoSi2 on itself. The slab was cut from the crystal at rev-vdW-DF2's lattice (a = 5.349 Å), and is 10.7 Å thick, with its lowest 50% of atoms held and Si outermost. In rev-vdW-DF2 it had the lowest surface energy of 18 endings of 9 low-index faces that aren't polar, each in its smallest cell, at chemical potentials midway between those of the film's equilibria with its two neighbouring solids. In rev-vdW-DF2's tests of this slab with Cl, CO and an adatom, a finer k-mesh than the energies' moved an energy of adsorption by up to 0.02 eV (1.6%), a wider cell (where the site was the same) by 0.01 eV (1.2%), and more held layers by 0.09 eV (7.5%), where the percentages are of those energies' mean size.", "method": "Plane-wave PAW DFT in our DFT code. rev-vdW-DF2 made the structures and vibrations, from starts that learned potentials proposed, and r²SCAN+rVV10, optB88-vdW and RPBE are single points on those structures. optB88-vdW is close kin to rev-vdW-DF2, so their agreement shows little. RPBE has no dispersion, so it binds large fragments too weakly, to the slab and to each other. A star marks what is adsorbed. Energies are electronic, with no zero-point energy unless they say so. PET-MAD ran with D3 dispersion. The slab is Co48Si96, with its lowest 72 atoms held, in a cell of 1.49 nm² by 30 Å, with a dipole correction. Its k-mesh is 2×2 shifted for structures and 3×3 shifted for energies, which are extrapolated from a Gaussian smearing of 0.2 eV. Each energy had a search for lower electronic states. rev-vdW-DF2's also tested for a magnet, and the other methods have spin only where it found one. In a bond or a structure the slab's atoms are marked (s) and the layer's (l), and z is from the slab's highest atom under the layer alone. Atoms count as bonded within 1.22 times the sum of their covalent radii plus 0.1 Å, and hollows of different stacking aren't told apart. Wavenumbers are with the slab held still, so by the reduced mass the stretch of a bond to one of its atoms is too low, by up to about half where that atom is much the lighter. The layer is held still too, so the stretch of a heavy atom's bond to one of its light atoms can be several times too low. The layer's copies are spectators, and whatever the equation names is added to them. Every structure has that same count, which stay whole on the slab but are arranged anew, and its energy is taken against the layer alone, as its own search arranged it, which needn't be the lowest way. What is added can squeeze the spectators into the rest of a small cell, which can cost more than on a wide face at this coverage. Only a metal atom that is added, bare or in a complex, may bond to spectators, and not if one of its ligands is their like. Any other bond to one counts as another species, and so as another step. Whether such a layer would form, or last at a process's temperature, isn't tested here. Each reactant and product is at its lowest found, in a cell of its own with the whole layer. But SiH4* was sought by landing the free molecule, so a lower form may lie behind a barrier. A path may pass through such a form, and the values still count from the given one.", "the_layer_alone_in_rev-vdW-DF2": {"copies_by_their_bonds": {"N to 1 Co; N to 1 Si": 3, "N to 1 Co and 1 Si; N to 1 Si": 1}}, "search": "The learned potential PET-MAD began 18 scans and 40 guesses with the bonds half made, tried tops in 128 further arrangements of the spectators, and refined the lowest. DFT tried 3 of its lowest paths, and a lower one may exist. Moves between sites, of the spectators too, are taken to be faster than the step.", "known_errors": ["Against 15 barriers of small molecules on Ru, Rh, Ir and NiAl, derived from measurements (three are those of functionals that match molecular beams, one of them RPBE), the mean absolute error was 0.41 eV (46% of the mean size) in rev-vdW-DF2, 0.50 (55%) in r²SCAN+rVV10, 0.35 (39%) in optB88-vdW and 0.16 (18%) in RPBE. On average rev-vdW-DF2 put the 7 from the gas 0.56 eV (77%) too low, the 5 splittings on the surface 0.29 eV (31%) too low and the 3 recombinations 0.28 eV (22%) too high. In rev-vdW-DF2, 29 differences between them of over 0.2 eV (0.87 on average) were 58% off, and 86% had the right sign. So rev-vdW-DF2 missed our pass mark (0.2 eV and 25%, with differences under 50% off and 85% right in sign). RPBE met it. Trends between faces are barely tested. No measured case had a halogen, a precursor or a large ligand, or was on Mo or a silicide.", "That check is of clean faces. Among spectators only two values were checked, water's binding among O on Ru and CO's barrier to burning among O on Rh (with 0.44 of a layer, against the measured 0.5), and the mean absolute error was 0.18 eV (20% of the mean size) in rev-vdW-DF2, 0.33 (37%) in r²SCAN+rVV10, 0.18 (21%) in optB88-vdW and 0.27 (30%) in RPBE. These are too few for a pass.", "A lower arrangement may exist. A fragment that is no step's reactant has seldom had such a start.", "Of 161 random states and tops on covered faces, a search twice as long from another seed found one lower by over 0.1 eV for 29 (18%), by 1.12 eV at most, and only a higher one for 25. It found one for 1 of the 2 that had none.", "In 14 random cases with no spin in the narrower cells, VASP's r²SCAN+rVV10 gave the saddles' heights over their two ends within 0.008 eV of this program's on average (1.0% of their mean size), and 0.04 eV at worst."], "outcome": "The top is a saddle that was converged on DFT's forces, with a negative curvature along its mode. DFT relaxations from its two sides gave the structures before and after it. Those could stop at 0.05 eV/Å, so either may be a shelf and no true minimum.", "top_above_the_reactants_eV": {"covered": {"rev-vdW-DF2": 0.77, "r²SCAN+rVV10": 0.47, "optB88-vdW": 0.99, "RPBE": 1.11, "range": "0.64 eV, 77% of their mean size (0.52 eV without RPBE)"}}, "top_above_the_free_molecule_eV": {"covered": {"rev-vdW-DF2": 0.35, "r²SCAN+rVV10": 0.04, "optB88-vdW": 0.47, "RPBE": 1.45, "range": "1.41 eV, 244% of their mean size (0.43 eV without RPBE)", "signs": "agree"}}, "top_above_the_products_eV": {"covered": {"rev-vdW-DF2": 1.75, "r²SCAN+rVV10": 1.6, "optB88-vdW": 1.88, "RPBE": 2.03, "range": "0.43 eV, 24% of their mean size (0.28 eV without RPBE)"}}, "reaction_energy_eV": {"covered": {"rev-vdW-DF2": -0.98, "r²SCAN+rVV10": -1.13, "optB88-vdW": -0.9, "RPBE": -0.92, "range": "0.23 eV, 23% of their mean size (0.23 eV without RPBE)", "signs": "agree"}, "clean": {"rev-vdW-DF2": -1.02, "r²SCAN+rVV10": -1.31, "optB88-vdW": -0.86, "RPBE": -0.82}}, "rates": {"about": "By transition-state theory, at kT/h over the highest in free energy of the top and the two sides, with no tunnelling, diffusion or count of equivalent paths. Where two fragments meet, a constant is per site, and is to be multiplied by both coverages. The adsorbate's atoms vibrate harmonically on a rigid slab, with imaginary modes and those under 50 cm⁻¹ raised to that, which understates the entropy of what is loosely bound. They leave out the layer's own vibrations and the entropy of its arrangements.", "°C": [200, 300, 400], "forward": {"rev-vdW-DF2_zero_point_change_to_the_top_eV": -0.05, "rev-vdW-DF2_prefactor_over_the_top_at_300_°C_per_s": "3.1e+11", "log10_rate_constant_per_s": {"rev-vdW-DF2": [3.9, 5.2, 6.1], "r²SCAN+rVV10": [7.1, 7.9, 8.4], "optB88-vdW": [1.6, 3.3, 4.5], "RPBE": [0.2, 2.2, 3.6], "range": [6.9, 5.7, 4.8], "range_without_RPBE": [5.5, 4.6, 3.9]}}, "backward": {"rev-vdW-DF2_zero_point_change_to_the_top_eV": -0.03, "rev-vdW-DF2_prefactor_over_the_top_at_300_°C_per_s": "9.7e+12", "log10_rate_constant_per_s": {"rev-vdW-DF2": [-5.3, -2.1, 0.2], "r²SCAN+rVV10": [-3.8, -0.8, 1.3], "optB88-vdW": [-6.8, -3.3, -0.9], "RPBE": [-8.3, -4.6, -1.9], "range": [4.5, 3.8, 3.2], "range_without_RPBE": [3.0, 2.5, 2.2]}}, "from_the_gas": {"about": "Of an ideal gas that is trapped at every collision, and then either leaves or takes this step, on 15 sites a nm². It assumes a free way to where the path begins, which may be a ready hole in the layer, so the real chance may be orders of magnitude lower.", "collisions_per_site_and_s_at_10_Pa": [14000.0, 13000.0, 12000.0], "log10_chance_per_collision_if_the_way_in_is_free": {"rev-vdW-DF2": [-6.5, -5.8, -5.2], "r²SCAN+rVV10": [-3.2, -3.1, -2.9], "optB88-vdW": [-7.8, -6.8, -6.1], "RPBE": [-18.3, -15.5, -13.5], "range": [15.1, 12.4, 10.6], "range_without_RPBE": [4.6, 3.7, 3.2]}}}, "in_rev-vdW-DF2": {"apart": {"SiH4*": "it lies clear of the slab", "H*": "H to 1 Co and 1 Si", "SiH3*": "Si to 1 Co and 2 Si"}, "along_the_path": {"before": {"eV_against_the_top_on_the_structures_mesh": -0.61, "parting_Si1–H5_Å": 1.49, "bonded": "it lies clear of the slab"}, "top": {"eV_against_the_top_on_the_structures_mesh": 0.0, "parting_Si1–H5_Å": 1.69, "bonded": "Si to 1 Si; H to 1 Si"}, "after": {"eV_against_the_top_on_the_structures_mesh": -0.81, "parting_Si1–H5_Å": 2.42, "bonded": "Si to 1 Co and 1 Si; H to 1 Si"}}, "at_the_top": {"bonds_to_the_slab_Å": {"Si1–Si(s)": [2.67], "H5–Si(s)": [1.65]}, "own_bonds_Å": {"Si1–H2": 1.5, "Si1–H3": 1.54, "Si1–H4": 1.5, "Si1–H5": 1.69}, "bader_charge_e": -0.4, "bader_charges_e": {"Si1": 2.27, "H2": -0.65, "H3": -0.67, "H4": -0.65, "H5": -0.7}, "work_function_eV": {"the_layer_alone": 2.35, "with_it": 2.52}, "wavenumbers_cm-1": "248i 94 128 220 360 439 535 776 844 985 1024 1485 1878 2082 2125", "to_the_nearest_spectators_Å": ["H2–H(l) 2.24", "H4–H(l) 3.01", "Si1–H(l) 3.02"], "structure_Å": "Si1 0.00 0.00 2.19; H2 1.22 0.77 2.57; H3 -0.85 0.28 3.44; H4 0.15 -1.49 2.26; H5 -1.39 0.59 1.43; Si(s) -1.24 0.19 -0.17; H(l) 3.13 0.09 1.63; H(l) 1.60 -3.95 3.20; H(l) -2.87 -0.45 3.01"}}, "notes": ["Some of the clean face's values are from a cell of another width.", "On the clean face, the Si–H distance is already 2.01 Å in the minimum before the saddle, which is past what counts as a bond. ", "Where a top lies below the reactants or the products, the barrier is only the rise to the higher of those.", "In RPBE the reactant lies above the free molecule at this structure, so barriers and rates from that state mean little there."], "notes_on_the_results": {"doubts": ["The top is taken against the reactant's rearranged layer too."]}, "run_times": ["a search for a fragment's layers with the learned potential PET-MAD (249 atoms): 7,604 s on 16 vCPUs (AMD EPYC).", "anneals by molecular dynamics, and relaxations with a learned potential, and not DFT (204 atoms): 134 s on one shared H100.", "relaxations with a learned potential, and not DFT (204 atoms): 2 s on one shared H100.", "rev-vdW-DF2 relaxation of a slab in our DFT code, 4 runs (204 atoms): 276 to 642 s each on 16 vCPUs (AMD EPYC).", "rev-vdW-DF2 single point on a slab in our DFT code, with a search for lower electronic states, 2 runs (204 to 209 atoms): 356 to 492 s each on 32 vCPUs (AMD EPYC, Intel Xeon).", "a search for a fragment's poses with the learned potential PET-MAD (149 atoms): 226 s on 16 vCPUs (AMD EPYC).", "a search for a step's saddles with the learned potential PET-MAD, 2 runs (149 to 209 atoms): 4,408 to 5,976 s each on 16 vCPUs (Intel Xeon).", "a search for a fragment's poses among spectators with the learned potential PET-MAD (209 atoms): 852 s on 16 vCPUs (Intel Xeon).", "rev-vdW-DF2 search for a saddle and its ends in our DFT code, with the learned potential PET-MAD choosing the steps (209 atoms): 1,899 s on 16 vCPUs (AMD EPYC).", "r²SCAN+rVV10 single point on a slab in our DFT code, with a search for lower electronic states, 2 runs (204 to 209 atoms): 654 to 687 s each on 32 vCPUs (Intel Xeon).", "optB88-vdW single point on a slab in our DFT code, with a search for lower electronic states, 2 runs (204 to 209 atoms): 69 to 76 s each on 32 vCPUs (AMD EPYC).", "RPBE single point on a slab in our DFT code, with a search for lower electronic states, 2 runs (204 to 209 atoms): 64 to 142 s each on 32 vCPUs (Intel Xeon).", "rev-vdW-DF2 single point on a slab in our DFT code, with a search for lower electronic states (204 atoms): 116 s on 16 vCPUs (Intel Xeon).", "rev-vdW-DF2 force constants of an adsorbate by finite differences in our DFT code (209 atoms): 1,380 s on 16 vCPUs (Intel Xeon)."]}